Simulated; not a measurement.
{"material": "amorphous SiO₂/largely crystalline HfO₂ with an oxide layer of 50% Be and 50% Mg", "family": "dipole layers between amorphous silica and largely crystalline hafnia", "design": {"dopant": "Mg", "codopant": "Be", "share": 50}, "added_cations_1e14_per_cm2": {"Be": 3.63, "Mg": 3.63}, "method": "Learned potentials made this structure. NEP89 quenched the two films, and PET-MAD relaxed them, and then, with every mass set to 25 u, melted the middle of the stack at 5000 K, held it at 3200 K for 4.5 ps, cooled it to 1400 K in 9 ps and then to 100 K, and relaxed it. r²SCAN at 500 eV (PAW, Γ point, dipole correction) then relaxed it for up to 12 steps, towards 0.12 eV/Å. Atoms tagged 0 stayed where the potentials put them, and those tagged 2 moved as one body. The undoped stacks' and crystalline oxides' values were calculated beforehand in the DFT code, with the same PAW files. A threshold shift is the vacuum step of a blank, which is the same stack with a layer of HfO₂, less this stack's.", "check_against_measurements": "This method missed its check: for six elements, differences between mean shifts were 0.32 V off, where 0.25 was allowed and predicting no change gives 0.44. That supports a large change's direction, and not its size. The other quantities are unchecked. No measured shift was compared for Be.", "limits": "There is no silicon channel, gate metal or fixed charge, and the layer was put at the interface by hand. The potentials have no explicit long-range electrostatics. PET-MAD's energies favour large dipoles more than r²SCAN's do, so it probably exaggerates differences between layers. The slab's free faces can set its gap. The melt's height is fixed by an assumed volume for each oxide, which the added thickness mostly repeats.", "note": "This is one small glass. Its step scatters from glass to glass by 0.6 to 1.2 V, depending on the layer, so only the mean of many is a prediction. A state's shares are as the DFT code divides it among the atoms, and another division would give other shares.", "zero_of_the_shifts": "The blank only adds HfO₂ to HfO₂, which should shift nothing, yet its vacuum step lies 0.26 ± 0.05 V from that of the stack with no layer, for an unknown cause. So the zero of these shifts is unsure by about that much, and those from the blank were mostly more negative than the measured ones. This layer's mean shift is negative from the blank and positive from the stack with no layer, so the calculation doesn't show which way it moves a threshold.", "threshold_shift_of_all_cells_V": {"mean": -0.134, "standard_error": 0.073, "cells": 125, "mean_from_the_stack_with_no_layer": 0.137}, "r2SCAN": {"vacuum_step_hafnia_less_silica_eV": -1.323, "slab_gap_eV": 4.163, "highest_filled_state_shares": {"Si": 0.01, "O": 0.94, "Hf": 0.02, "Mg": 0.01, "Be": 0.02}, "lowest_empty_state_shares": {"Si": 0.0, "O": 0.39, "Hf": 0.6, "Mg": 0.0, "Be": 0.0}, "threshold_shift_V": 0.076, "largest_force_left_eV_per_angstrom": 0.116, "dopants": {"Be": {"effective_coordination_number": 2.83, "oxygen_bond_angstrom": 1.541, "share_of_its_oxygens_on_Si": 0.64, "share_of_its_oxygens_on_Hf": 0.55}, "Mg": {"effective_coordination_number": 4.34, "oxygen_bond_angstrom": 1.997, "share_of_its_oxygens_on_Si": 0.44, "share_of_its_oxygens_on_Hf": 0.69}}, "Si_O_Si_bridges": 41, "oxygens_on_one_Si": 14, "O_O_bonds": 0}, "structure_from_the_learned_potentials": {"cell_angstrom": [10.5, 10.5, 28.0], "elements": "Si O O O O O O Si O Si O O Si O Si Si O O O O O O O Si O Si Si Si O Si O O Si O Si O O O Si Si O O O O O O Si Si O O O O O O Si Si O O O O O Si Si O O O O Si O Si O Si Hf O O Hf O O Hf Hf Hf O O Hf O O Hf O O O O O O Hf Hf O O Hf O O O O O O O O Hf O O Hf O O Hf Hf O O Hf O O O O O O Hf O Hf O O O Hf O O O Hf Hf Hf Hf O O O O O Hf Hf Mg O Be Be Be O O Mg Mg O Mg O Be O O O", "tags": "1110101010101110100110010101011000111110100101100001110011010011010000012111122211122211212122121112111211122212212212112221211112122121212122221111111111111111", "positions_angstrom": [[6.978, 3.844, 11.823], [2.957, 9.048, 11.759], [0.908, 3.207, 11.973], [4.388, 4.452, 6.232], [0.462, 5.836, 11.101], [7.135, 4.186, 6.165], [1.329, 0.501, 11.331], [8.097, 5.47, 6.541], [5.384, 3.574, 11.376], [2.338, 1.19, 5.977], [3.547, 2.118, 9.682], [5.652, 2.505, 7.61], [5.465, 7.278, 9.807], [6.952, 6.592, 10.016], [8.726, 1.418, 12.781], [0.326, 8.301, 8.602], [8.856, 7.112, 12.232], [5.387, 7.601, 8.21], [7.51, 8.94, 7.144], [4.125, 1.655, 12.166], [4.143, 7.056, 12.834], [2.685, 3.723, 7.945], [7.8, 0.941, 7.734], [0.531, 1.918, 11.062], [9.202, 10.196, 5.588], [4.754, 2.119, 10.773], [0.176, 9.542, 5.92], [1.204, 4.802, 12.202], [9.549, 5.746, 5.84], [1.736, 9.152, 15.15], [7.766, 4.126, 10.406], [5.148, 8.707, 5.948], [6.307, 1.23, 8.382], [0.181, 9.492, 7.534], [1.541, 9.418, 11.128], [6.954, 5.15, 12.748], [9.685, 7.804, 9.692], [4.238, 6.359, 10.239], [7.34, 5.2, 9.268], [5.132, 10.328, 6.205], [7.482, 2.496, 12.579], [1.743, 5.409, 6.005], [5.978, 4.854, 8.446], [2.833, 4.85, 11.972], [0.517, 6.892, 7.812], [3.704, 5.119, 14.626], [3.81, 6.715, 14.443], [0.481, 6.482, 6.238], [0.49, 7.967, 5.452], [2.345, 2.781, 5.519], [3.814, 0.568, 5.659], [5.427, 8.514, 10.914], [1.502, 8.877, 9.591], [9.493, 1.538, 11.326], [2.765, 4.144, 6.374], [6.256, 7.944, 6.88], [6.043, 1.42, 9.981], [4.931, 9.568, 13.429], [8.501, 5.274, 8.116], [2.042, 0.437, 18.844], [6.557, 0.323, 5.542], [7.849, 10.387, 6.473], [4.472, 8.68, 12.226], [0.352, 8.498, 11.877], [1.267, 0.123, 5.347], [0.903, 2.373, 9.549], [5.297, 0.058, 7.83], [2.272, 2.344, 8.69], [1.971, 1.234, 7.56], [5.749, 4.013, 7.056], [7.004, 6.656, 6.261], [10.082, 7.196, 11.15], [10.098, 2.206, 22.218], [7.252, 3.973, 19.036], [7.483, 5.703, 17.036], [0.901, 5.634, 18.507], [9.364, 7.417, 15.221], [3.7, 3.955, 22.644], [2.258, 7.454, 21.122], [4.848, 5.703, 22.21], [3.534, 3.746, 16.349], [2.517, 7.677, 14.964], [2.112, 7.478, 18.944], [10.096, 5.706, 22.226], [6.098, 5.704, 20.625], [6.14, 0.453, 22.592], [0.694, 2.318, 18.49], [2.019, 3.942, 19.052], [8.948, 7.457, 22.653], [4.563, 1.683, 17.384], [8.952, 0.462, 22.652], [2.094, 2.403, 16.898], [8.949, 3.954, 22.648], [4.847, 9.201, 22.216], [0.369, 9.347, 18.575], [0.848, 9.199, 20.641], [8.298, 10.358, 13.033], [8.687, 3.982, 17.192], [4.835, 7.189, 18.44], [0.891, 3.957, 22.59], [4.882, 7.27, 15.524], [9.32, 9.393, 17.253], [10.021, 3.961, 18.738], [3.376, 9.202, 20.828], [10.113, 7.441, 18.71], [6.89, 8.511, 16.592], [3.249, 7.537, 17.302], [8.627, 2.207, 20.828], [0.892, 0.456, 22.591], [7.513, 7.456, 21.119], [9.953, 2.194, 16.761], [3.7, 7.454, 22.643], [10.099, 9.205, 22.228], [6.148, 5.671, 18.506], [8.626, 9.208, 20.841], [3.372, 5.704, 20.827], [9.115, 8.664, 13.645], [0.854, 2.205, 20.635], [5.001, 4.18, 17.707], [7.341, 7.479, 18.977], [0.846, 5.708, 20.639], [3.378, 2.203, 20.834], [6.141, 3.96, 22.591], [6.082, 2.309, 18.45], [3.7, 0.452, 22.647], [6.064, 9.013, 18.368], [0.406, 9.368, 14.357], [9.048, 3.992, 15.243], [10.121, 5.68, 16.939], [7.514, 0.457, 21.124], [10.015, 0.656, 18.923], [8.625, 5.707, 20.838], [6.14, 7.45, 22.587], [8.77, 7.428, 17.151], [7.511, 3.957, 21.119], [3.036, 0.536, 17.08], [4.847, 2.204, 22.223], [7.434, 2.307, 17.07], [6.101, 2.21, 20.64], [6.928, 0.366, 18.803], [0.89, 7.456, 22.6], [6.101, 9.2, 20.634], [2.262, 3.954, 21.118], [2.263, 0.453, 21.12], [3.966, 3.599, 13.119], [7.154, 7.703, 13.938], [7.459, 6.556, 12.934], [9.694, 2.597, 15.214], [3.708, 6.017, 11.559], [2.523, 5.647, 17.042], [0.834, 5.302, 13.641], [4.116, 0.769, 13.863], [10.085, 5.595, 14.97], [1.643, 9.093, 16.841], [8.65, 0.735, 17.482], [9.693, 1.757, 13.999], [6.312, 7.908, 15.236], [4.254, 9.448, 17.542], [4.012, 2.572, 14.815], [2.759, 10.428, 15.092]]}, "structure_after_r2SCAN": {"cell_angstrom": [10.5, 10.5, 28.0], "elements": "Si O O O O O O Si O Si O O Si O Si Si O O O O O O O Si O Si Si Si O Si O O Si O Si O O O Si Si O O O O O O Si Si O O O O O O Si Si O O O O O Si Si O O O O Si O Si O Si Hf O O Hf O O Hf Hf Hf O O Hf O O Hf O O O O O O Hf Hf O O Hf O O O O O O O O Hf O O Hf O O Hf Hf O O Hf O O O O O O Hf O Hf O O O Hf O O O Hf Hf Hf Hf O O O O O Hf Hf Mg O Be Be Be O O Mg Mg O Mg O Be O O O", "tags": "1110101010101110100110010101011000111110100101100001110011010011010000012111122211122211212122121112111211122212212212112221211112122121212122221111111111111111", "positions_angstrom": [[6.956, 3.795, 11.783], [2.937, 9.045, 11.779], [0.86, 3.168, 11.956], [4.388, 4.452, 6.232], [0.489, 5.771, 10.924], [7.135, 4.186, 6.165], [1.256, 0.458, 11.313], [8.097, 5.47, 6.541], [5.365, 3.542, 11.322], [2.338, 1.19, 5.977], [3.552, 2.075, 9.649], [5.652, 2.505, 7.61], [5.457, 7.239, 9.78], [6.945, 6.562, 10.024], [8.673, 1.341, 12.644], [0.326, 8.301, 8.602], [8.88, 6.979, 12.118], [5.387, 7.601, 8.21], [7.51, 8.94, 7.144], [4.132, 1.589, 12.106], [4.134, 6.971, 12.705], [2.685, 3.723, 7.945], [7.8, 0.941, 7.734], [0.489, 1.889, 11.023], [9.202, 10.196, 5.588], [4.758, 2.084, 10.729], [0.176, 9.542, 5.92], [1.231, 4.762, 12.052], [9.549, 5.746, 5.84], [1.762, 9.108, 14.97], [7.764, 4.084, 10.379], [5.148, 8.707, 5.948], [6.307, 1.23, 8.382], [0.181, 9.492, 7.534], [1.526, 9.384, 11.12], [6.925, 5.096, 12.703], [9.66, 7.82, 9.654], [4.226, 6.308, 10.145], [7.342, 5.178, 9.264], [5.132, 10.328, 6.205], [7.432, 2.428, 12.519], [1.743, 5.409, 6.005], [5.978, 4.854, 8.446], [2.851, 4.737, 11.812], [0.517, 6.892, 7.812], [3.716, 5.021, 14.476], [3.8, 6.619, 14.307], [0.481, 6.482, 6.238], [0.49, 7.967, 5.452], [2.345, 2.781, 5.519], [3.814, 0.568, 5.659], [5.388, 8.489, 10.855], [1.516, 8.843, 9.584], [9.432, 1.544, 11.193], [2.765, 4.144, 6.374], [6.256, 7.944, 6.88], [6.061, 1.392, 9.978], [4.974, 9.455, 13.39], [8.501, 5.274, 8.116], [2.132, 0.383, 18.616], [6.557, 0.323, 5.542], [7.849, 10.387, 6.473], [4.46, 8.612, 12.177], [0.345, 8.411, 11.827], [1.267, 0.123, 5.347], [0.905, 2.374, 9.538], [5.297, 0.058, 7.83], [2.272, 2.344, 8.69], [1.971, 1.234, 7.56], [5.749, 4.013, 7.056], [7.004, 6.656, 6.261], [10.096, 7.115, 11.054], [10.246, 2.172, 21.976], [7.391, 3.948, 18.789], [7.576, 5.671, 16.796], [1.02, 5.606, 18.269], [9.397, 7.362, 15.009], [3.848, 3.921, 22.402], [2.406, 7.419, 20.881], [4.997, 5.669, 21.969], [3.595, 3.683, 16.255], [2.539, 7.632, 14.781], [2.23, 7.444, 18.734], [10.244, 5.671, 21.984], [6.246, 5.67, 20.384], [6.288, 0.419, 22.35], [0.77, 2.274, 18.267], [2.165, 3.896, 18.787], [9.097, 7.422, 22.411], [4.558, 1.724, 17.308], [9.1, 0.428, 22.411], [2.114, 2.333, 16.658], [9.098, 3.92, 22.406], [4.995, 9.167, 21.974], [0.448, 9.313, 18.368], [0.996, 9.164, 20.399], [8.258, 10.274, 12.821], [8.789, 3.954, 16.972], [4.953, 7.182, 18.227], [1.039, 3.923, 22.349], [4.906, 7.184, 15.352], [9.396, 9.349, 17.038], [10.136, 3.93, 18.521], [3.524, 9.168, 20.587], [10.226, 7.398, 18.488], [6.952, 8.475, 16.362], [3.358, 7.533, 17.101], [8.775, 2.172, 20.587], [1.04, 0.421, 22.349], [7.661, 7.421, 20.877], [10.012, 2.159, 16.556], [3.848, 7.419, 22.401], [10.247, 9.171, 21.986], [6.261, 5.654, 18.275], [8.774, 9.173, 20.6], [3.52, 5.67, 20.586], [9.132, 8.607, 13.461], [1.003, 2.17, 20.393], [5.126, 4.171, 17.506], [7.468, 7.454, 18.736], [0.994, 5.674, 20.397], [3.527, 2.168, 20.592], [6.289, 3.926, 22.349], [6.195, 2.297, 18.221], [3.849, 0.417, 22.405], [6.164, 8.99, 18.14], [0.409, 9.343, 14.222], [9.141, 3.948, 15.012], [10.214, 5.641, 16.722], [7.662, 0.422, 20.883], [10.091, 0.622, 18.703], [8.773, 5.672, 20.596], [6.288, 7.416, 22.345], [8.856, 7.39, 16.949], [7.659, 3.923, 20.877], [3.109, 0.51, 16.868], [4.995, 2.17, 21.982], [7.495, 2.286, 16.804], [6.249, 2.176, 20.399], [7.032, 0.347, 18.554], [1.038, 7.422, 22.359], [6.249, 9.166, 20.392], [2.41, 3.919, 20.876], [2.412, 0.418, 20.878], [3.949, 3.509, 13.049], [7.167, 7.669, 13.753], [7.473, 6.493, 12.813], [9.73, 2.536, 15.019], [3.727, 5.918, 11.453], [2.628, 5.637, 16.843], [0.923, 5.384, 13.457], [4.209, 0.69, 13.771], [10.136, 5.567, 14.758], [1.714, 9.051, 16.654], [8.732, 0.693, 17.237], [9.657, 1.626, 13.858], [6.32, 7.881, 15.033], [4.369, 9.443, 17.289], [4.092, 2.482, 14.742], [2.786, 10.378, 14.897]]}, "run_times": ["melt and quench of 2 cells with the learned potential PET-MAD, 64 runs (160 atoms): 2,148 to 7,943 s each on 4 vCPUs (AMD EPYC, Intel Xeon).", "r²SCAN relaxation, 126 runs (160 atoms): 101 to 791 s each on 16 vCPUs (AMD EPYC, Intel Xeon).", "HSE06 single point, 4 runs (160 atoms): 426 to 880 s each on 16 vCPUs (AMD EPYC, Intel Xeon)."]}